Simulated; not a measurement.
{"title": "HCl breaking the Si–O back bond of (*O)₂SiCl₂, on amorphous SiO₂ with 4.1 OH per nm² (after 1 HCl), at site 1", "sort": "cleavage of a back bond", "process": "chemical etching, by neutral molecules or atoms in a vacuum, with no ions, light or solvent", "equation": "(*O)₂SiCl₂ + HCl(g) → (*O)SiCl₃ + *OH", "notation": "A star marks an atom that is bound to the rest of the solid, a dot a dangling bond, and (g) one molecule or atom in the gas.", "surface": "amorphous SiO₂ with 4.1 OH per nm². On the reacting Si atom, Cl took the place of OH. The surface had already been through (*O)₃SiCl + HCl(g) → (*O)₂SiCl₂ + *OH. Each earlier step gave the lowest such product that a search found, whatever its barrier. The values are those of this slab's site 1 alone, and a glass's other sites can differ widely, even with the same formula.", "molecules": ["HCl, hydrogen chloride"], "series": [{"series": "A molecule breaks one of a surface atom's bonds (the proton's relay: none; the surface: amorphous SiO₂ with 4.1 OH per nm²; the site: 1; the bond: to *O (a back bond); the atom's end groups: Cl₂; the atom's bonds to the solid: 2; the earlier steps: 1 × HCl)", "what_changes": "the etchant", "here": "HCl"}, {"series": "A molecule breaks one of a surface atom's bonds (the etchant: HCl; the surface: amorphous SiO₂ with 4.1 OH per nm²; the site: 1; the bond: to *O (a back bond); the atom's end groups: Cl₂; the atom's bonds to the solid: 2; the earlier steps: 1 × HCl)", "what_changes": "the proton's relay", "here": "none"}, {"series": "A molecule breaks one of a surface atom's bonds (the etchant: HCl; the proton's relay: none; the atom's end groups: Cl₂; the atom's bonds to the solid: 2; the earlier steps: 1 × HCl; the kind of bond: one to the solid)", "what_changes": "the surface and its site, and where an atom has unlike bonds the one that breaks", "here": "amorphous SiO₂ with 4.1 OH per nm²; site 1; (*O)₂SiCl₂; bond to *O (a back bond)"}, {"series": "A molecule breaks one of a surface atom's bonds (the etchant: HCl; the proton's relay: none; the surface: amorphous SiO₂ with 4.1 OH per nm²; the site: 1; the atom's end groups at first: Cl; the kind of bond: one to the solid; the earlier steps' gas: HCl)", "what_changes": "the number of earlier steps on that atom", "here": "1, (*O)₂SiCl₂, bond to *O (a back bond)"}, {"series": "A molecule breaks one of a surface atom's bonds (the etchant: HX; the proton's relay: none; the surface: amorphous SiO₂ with 4.1 OH per nm²; the site: 1; the bond: to *O (a back bond); the atom's end groups: X₂; the atom's bonds to the solid: 2; the earlier steps: 1 × HX)", "what_changes": "the halogen X", "here": "Cl"}], "method": {"slab": "The slab was cut from a glass that the learned potential PET-MAD-S 1.6 quenched from the melt, and that r²SCAN+rVV10 relaxed to zero stress. Its lower part is held, and the cut bonds there are capped with H or OH. That potential chose which silanols to condense, and annealed the top, and r²SCAN+rVV10 then chose among several forms. For this record DFT relaxed all but the 34 held atoms of the slab's 102 (Si₂₉H₁₂O₅₉Cl₂), in a periodic cell of 12.05 by 12.04 Å at 91° (1.45 nm²) that is 25 Å high. The cell's sides and the held atoms' places were set beforehand, with our DFT code, another plane-wave PAW code.", "dft": "Plane-wave PAW DFT in VASP 6.6.1, with a cutoff of 500 eV, the Γ point alone, Gaussian smearing of 0.01 eV and a dipole correction. Each gas is one molecule in a box, at the same cutoff. The PAW datasets are VASP's Cl_h, H_GW, O_GW_new and Si, whose projectors are applied in real space on slabs. Structures were converged on r²SCAN+rVV10's own forces, to 0.03 eV/Å unless a doubt says otherwise, by our optimiser, in which a learned potential only chooses the next point. Each energy is then a single point from a fresh start, with its total moment held at a whole number. Where a closed shell on a slab had orbitals that polarise easily, or a narrow gap, a start with opposed moments was tried too, and a triplet if that won, if the gap was narrow or, in r²SCAN+rVV10, if one atom had filled and empty levels close together. A molecule with a small gap was tried at other total moments. Other methods began from r²SCAN+rVV10's moments, and on a slab kept an open shell's total. The lowest state is given, and that search can miss a lower one. The values in HSE06-D3(BJ), rev-vdW-DF2 and RPBE are such single points on r²SCAN+rVV10's structures, and not those methods' own minima or saddles. RPBE has no dispersion term, so can put a state that dispersion binds, as it does a large adsorbed molecule, far too high. Short launches in RPBE start each run, seed its spins, and print the charges of r²SCAN+rVV10's orbitals, which they then hold still. Their energies and forces, of which VASP can warn, aren't used. HSE06's exact exchange is on VASP's coarser grid (PRECFOCK = Fast), which by an estimate puts about 1% of such cases off by 0.02 to 0.05 eV, or over 10% of a small value.", "search": "Paths were searched with the potential PET-MAD (PET-MAD-S 1.6, learned from r²SCAN without spin), with D3(BJ) added. From 2 choices of reacting atoms it relaxed 230 poses with the bonds half made, tried to climb from 27 of them to saddles, and drove the bonds from 16 other starts, and found 22 paths, repeats included. 6 of the lowest paths were then tried in DFT. The record gives one that runs downhill from the gas if there is one, and otherwise the lowest, preferring those without side reactions. Each saddle has a negative curvature in DFT, and was followed down on both sides. A lower path, or another reaction altogether, may exist. Any barrier between the gas and the path's start wasn't searched for in DFT. Beside those counts, a second search from 40 new starts, with another learned potential, offered DFT two further paths. The lowest product was also sought by a second search, from new starts.", "clusters": "A value “on a cluster” is the slab's in HSE06-D3(BJ), plus the named method's less HSE06-D3(BJ)'s on H5Cl3O2Si2, which is cut from each structure around the reacting atoms, with H on its 4 cut bonds. A gas is its own cluster. Those runs are PySCF's, all-electron and scalar-relativistic (X2C), with density fitting and no counterpoise correction. The functionals are in x2c-TZVPPall with added diffuse functions, and the VV10 and rVV10 terms are evaluated on densities that were converged without them. CCSD(T) is on restricted Hartree–Fock orbitals in x2c-TZVPPall, with a frozen core, and without the empty natural orbitals that MP2 and HSE06 hardly fill. MP2 adds those orbitals and the step to x2c-QZVPPall with diffuse functions, without extrapolating. Whatever the cluster leaves out, such as most of a molecule's binding by dispersion, stays the hybrid's. As a test of the cut, the change from r²SCAN+rVV10 to HSE06-D3(BJ) in the barrier differs by 0.06 eV between cluster and slab, or 4% of that value. In six steps of deposition, ωB97M-V's values on a cluster lay a mean 0.07 eV (6%) from its values on the whole slab in our DFT code, mostly binding more, and 0.19 eV (25%) for one adsorption.", "zero_point_terms": "They are harmonic, from the vibrations of 8 atoms at and around the reacting bonds, with all the others held. DFT's are from central differences of 0.03 Å, which soften the turning of an X–H, so that a free H₂'s or HF's reads up to about 200i cm⁻¹. "}, "known_errors": ["Where 17 saddles from the same search were set against experiments, mostly for small molecules on silicon and metals, r²SCAN+rVV10's energy from the gas was off by 0.38 eV on average (70% of their mean size), and too low in 16. Against seven measured activation energies of eliminations from silanes, halodisilanes and germanes in the gas, r²SCAN+rVV10 with zero-point terms was off by 0.18 eV on average (8%), and missed our mark on the changes between like reactions (0.28 eV off, or about 100% of their mean size). On those molecules ωB97M-V (7%) and CCSD(T) (5%) met our marks. The highest step of one atom's removal didn't predict the measured activation energies of eight whole etches of Si and SiO₂, and missed our mark. Three of those, all by halogens or their atoms, had a stage for which no path to a stable product was found, and the other five were off by 0.8 eV on average (about 80%). These checks, and any counts of repeated searches, are from calculations in our DFT code, another code. The quickest 26 of 28 steps that were searched afresh in both codes had the same sort of outcome, though in one a search found only a part of the path. Their r²SCAN+rVV10 barriers and other energies differed by a mean 0.018 eV (under 2%), and by at most 0.05 eV but for two reaction energies (0.13 and 0.28 eV), whose searches probably found different products. The other 2 weren't compared.", "In a random 44 steps with a whole barrier, a harder search from another seed moved that by a mean 0.04 eV (3%), and lowered no highest saddle by over 0.05 eV, but in two it found only a barrier 0.3 or 0.5 eV (5 or 48%) higher. Of eight with a partial or stray path, it lowered one by 1.05 eV (75% of those barriers' mean). Of 11 with no barrier, it gave a saddle in one. ", "Energies are electronic ones, extrapolated to no smearing, with no zero-point, thermal or entropy terms and no spin–orbit coupling. They hold for this slab and coverage, and the slab's size wasn't varied for this case.", "A surface that earlier steps prepared may not be in its lowest form. "], "doubts": ["This is one patch of 1.5 nm² of one glass, whose sites differ from each other and from other patches'. It has strained small rings, and hollows about 5 Å deep."], "reacting_bonds": {"mechanism_searched": "The reacting Si atom gains Cl, and the O atom from which it parts gains H.", "site_and_mechanism": "directly", "bonds_to_form": ["Si74–Cl103", "O77–H104"], "bonds_to_break": ["Cl103–H104", "Si74–O77"]}, "outcome": "One saddle was found on the path.", "values": [{"quantity": "barrier", "definition": "The energy of the saddle less that of the path's start.", "eV": {"r²SCAN+rVV10": 1.39, "CCSD(T) on a cluster": 1.69, "HSE06-D3(BJ)": 1.48, "rev-vdW-DF2": 1.3, "RPBE": 1.5, "ωB97M-V on a cluster": 1.58}, "agreement": "The slab's 3 methods with dispersion span 0.18 eV, or 13% of r²SCAN+rVV10's value.", "zero_point_term_to_add_eV": {"r²SCAN+rVV10": -0.02}}, {"quantity": "saddle's energy from the gas", "definition": "The energy of the saddle less that of the reactants apart. It's negative where the saddle lies below the gas's level.", "eV": {"r²SCAN+rVV10": 0.99, "CCSD(T) on a cluster": 1.28, "HSE06-D3(BJ)": 1.05, "rev-vdW-DF2": 0.91, "RPBE": 1.49, "ωB97M-V on a cluster": 1.15}, "agreement": "The slab's 3 methods with dispersion agree on the sign, and span 0.14 eV, or 14% of r²SCAN+rVV10's value. RPBE, without dispersion, has the same sign as r²SCAN+rVV10.", "zero_point_term_to_add_eV": {"r²SCAN+rVV10": 0.03}}, {"quantity": "reverse barrier", "definition": "The energy of the saddle less that of the path's end.", "eV": {"r²SCAN+rVV10": 1.12, "CCSD(T) on a cluster": 1.28, "HSE06-D3(BJ)": 1.18, "rev-vdW-DF2": 1.09, "RPBE": 1.56, "ωB97M-V on a cluster": 1.22}, "agreement": "The slab's 3 methods with dispersion span 0.09 eV, or 8% of r²SCAN+rVV10's value.", "zero_point_term_to_add_eV": {"r²SCAN+rVV10": -0.09}}, {"quantity": "adsorption energy", "definition": "The energy of the path's start less that of the reactants apart. It's negative where the gas binds, before it reacts. Only places near the reacting sites were searched.", "eV": {"r²SCAN+rVV10": -0.4, "CCSD(T) on a cluster": -0.41, "HSE06-D3(BJ)": -0.44, "rev-vdW-DF2": -0.4, "RPBE": -0.01, "ωB97M-V on a cluster": -0.43}, "agreement": "The slab's 3 methods with dispersion agree on the sign, and span 0.04 eV, or 10% of r²SCAN+rVV10's value.", "zero_point_term_to_add_eV": {"r²SCAN+rVV10": 0.05}}, {"quantity": "reaction energy", "definition": "The energy of the path's end less that of the reactants apart. It's negative where the step releases energy. The product is the minimum in which this path ends, and may not be the lowest.", "eV": {"r²SCAN+rVV10": -0.14, "CCSD(T) on a cluster": 0.0, "HSE06-D3(BJ)": -0.13, "rev-vdW-DF2": -0.18, "RPBE": -0.06, "ωB97M-V on a cluster": -0.07}, "agreement": "The slab's 3 methods with dispersion agree on the sign, and span 0.05 eV, or 36% of r²SCAN+rVV10's value. RPBE, without dispersion, has the same sign as r²SCAN+rVV10.", "zero_point_term_to_add_eV": {"r²SCAN+rVV10": 0.12}}], "rate_constants": {"about": "log₁₀ of rates in s⁻¹ over one saddle at one site, by harmonic transition-state theory. Each takes its method's energies, and r²SCAN+rVV10's quantum vibrations of the atoms that the zero-point terms cover, with those under 50 cm⁻¹ raised to that. The spread is that of the methods with dispersion. It isn't the whole error, since tunnelling, other paths, anharmonic motion and the other atoms' entropy are left out. None is given where a barrier is too low for the theory, or from a molecule that the method binds by under 3kT. They haven't been checked against measurements, and aren't rates of growth or etching.", "tables": [{"of": "From the gas over the saddle. It's for a free site and an ideal gas at 1 Torr, and holds while adsorbed molecules mostly desorb again. None is given where they would mostly fill the site.", "rates": [{"celsius": 25, "log10_per_second": {"r²SCAN+rVV10": -14.9, "CCSD(T) on a cluster": -19.8, "HSE06-D3(BJ)": -15.9, "rev-vdW-DF2": -13.5, "RPBE": -23.4, "ωB97M-V on a cluster": -17.6}, "spread_in_decades": 6.3}, {"celsius": 250, "log10_per_second": {"r²SCAN+rVV10": -7.6, "CCSD(T) on a cluster": -10.4, "HSE06-D3(BJ)": -8.2, "rev-vdW-DF2": -6.8, "RPBE": -12.5, "ωB97M-V on a cluster": -9.2}, "spread_in_decades": 3.6}, {"celsius": 600, "log10_per_second": {"r²SCAN+rVV10": -3.7, "CCSD(T) on a cluster": -5.3, "HSE06-D3(BJ)": -4.0, "rev-vdW-DF2": -3.2, "RPBE": -6.6, "ωB97M-V on a cluster": -4.6}, "spread_in_decades": 2.1}]}, {"of": "From the path's start over the saddle. The molecule can desorb instead, so this doesn't rank gases by how readily they react.", "rates": [{"celsius": 25, "log10_per_second": {"r²SCAN+rVV10": -11.3, "CCSD(T) on a cluster": -16.5, "HSE06-D3(BJ)": -13.0, "rev-vdW-DF2": -9.9, "RPBE": null, "ωB97M-V on a cluster": -14.6}, "spread_in_decades": 6.6}, {"celsius": 250, "log10_per_second": {"r²SCAN+rVV10": -1.5, "CCSD(T) on a cluster": -4.4, "HSE06-D3(BJ)": -2.4, "rev-vdW-DF2": -0.7, "RPBE": null, "ωB97M-V on a cluster": -3.3}, "spread_in_decades": 3.7}, {"celsius": 600, "log10_per_second": {"r²SCAN+rVV10": 3.7, "CCSD(T) on a cluster": 2.0, "HSE06-D3(BJ)": 3.2, "rev-vdW-DF2": 4.2, "RPBE": null, "ωB97M-V on a cluster": 2.6}, "spread_in_decades": 2.2}]}, {"of": "Backwards from the path's end over the saddle.", "rates": [{"celsius": 25, "log10_per_second": {"r²SCAN+rVV10": -5.4, "CCSD(T) on a cluster": -8.1, "HSE06-D3(BJ)": -6.4, "rev-vdW-DF2": -4.7, "RPBE": -12.7, "ωB97M-V on a cluster": -7.0}, "spread_in_decades": 3.4}, {"celsius": 250, "log10_per_second": {"r²SCAN+rVV10": 2.1, "CCSD(T) on a cluster": 0.5, "HSE06-D3(BJ)": 1.5, "rev-vdW-DF2": 2.4, "RPBE": -2.1, "ωB97M-V on a cluster": 1.1}, "spread_in_decades": 1.9}, {"celsius": 600, "log10_per_second": {"r²SCAN+rVV10": 6.0, "CCSD(T) on a cluster": 5.1, "HSE06-D3(BJ)": 5.7, "rev-vdW-DF2": 6.3, "RPBE": 3.5, "ωB97M-V on a cluster": 5.5}, "spread_in_decades": 1.2}]}]}, "notes": ["A separate search over sites and conformers found no product of this equation alone that lies more than 0.05 eV below this path's."], "states": {"about": "All of these are r²SCAN+rVV10's, unless a key names another method. An atom's number is its place in the cell, and a bonded neighbour is any atom within about 1.3 times the sum of the covalent radii, which at a saddle can be a mere contact. Energies count from the surface before the step, with any arriving gas far away. An imaginary wavenumber is from DFT's curvature along a direction that the optimiser's model gave, so its size is roughly a lower limit. Stiff vibrations are the harmonic ones above 1300 cm⁻¹, of the atoms around the reacting bonds alone. A slab's gap and edges are those of the whole thin slab at its k-points, surface states and underside included, so they aren't the material's own. Where a molecule has no bound empty level, its LUMO is a state of its box. The dipole is the whole cell's, and is positive where its positive end is on top. Bader's charges are from VASP's smooth valence density, in basins that critic2 found, and in tests lay up to 0.23 e from those of our DFT code (about 6% of Si's, and 10% of H's). ", "in_order": [{"state": "the surface before the step", "is": "a minimum", "lengths_Å": {"Si74–O77": 1.61}, "bonded_neighbours_Å": {"Si74": "O78 1.60, O77 1.61, Cl100 2.03, Cl101 2.04", "O77": "Si74 1.61, Si69 1.62"}, "bader_charges_e": {"Si74": 3.11, "O77": -1.62}, "gap_eV": {"r²SCAN+rVV10": 6.35, "HSE06-D3(BJ)": 7.42}, "band_edges_from_the_vacuum_eV": {"r²SCAN+rVV10": {"highest_filled": -7.98, "lowest_empty": -1.63}, "HSE06-D3(BJ)": {"highest_filled": -8.92, "lowest_empty": -1.5}}, "dipole_e_Å": -0.27, "angles_deg": {"Si74–O77–Si69": 140}}, {"state": "the arriving gas", "is": "a molecule of HCl", "lengths_Å": {"Cl103–H104": 1.28}, "stiff_vibrations_per_cm": [2979], "bonded_neighbours_Å": {"Cl103": "H104 1.28", "H104": "Cl103 1.28"}, "bader_charges_e": {"Cl103": -0.3, "H104": 0.3}, "homo_lumo_gap_eV": {"r²SCAN+rVV10": 7.79, "HSE06-D3(BJ)": 8.3}}, {"state": "the path's start", "is": "a minimum", "energy_eV": -0.4, "lengths_Å": {"Si74–Cl103": 4.61, "O77–H104": 3.25, "Cl103–H104": 1.31, "Si74–O77": 1.62}, "stiff_vibrations_per_cm": [2537], "bonded_neighbours_Å": {"Si74": "O78 1.60, O77 1.62, Cl100 2.02, Cl101 2.04", "O77": "Si74 1.62, Si69 1.62", "Cl103": "H104 1.31", "H104": "Cl103 1.31"}, "bader_charges_e": {"Si74": 3.11, "O77": -1.62, "Cl103": -0.43, "H104": 0.41, "sum over the atoms from the gas": -0.03}, "gap_eV": {"r²SCAN+rVV10": 5.89, "HSE06-D3(BJ)": 6.76}, "dipole_e_Å": -0.4}, {"state": "the saddle", "is": "a saddle", "energy_eV": 0.99, "lengths_Å": {"Si74–Cl103": 2.64, "O77–H104": 1.11, "Cl103–H104": 1.67, "Si74–O77": 1.76}, "angles_deg": {"H104–Cl103–Si74": 56, "O77–Si74–Cl103": 69, "Cl103–H104–O77": 139, "Si74–O77–H104": 97}, "imaginary_wavenumber_per_cm": 270, "stiff_vibrations_per_cm": [1827], "bonded_neighbours_Å": {"Si74": "O78 1.64, O77 1.76, Cl100 2.02, Cl101 2.05, Cl103 2.64", "O77": "H104 1.11, Si69 1.70, Si74 1.76", "Cl103": "H104 1.67, Si74 2.64", "H104": "O77 1.11, Cl103 1.67"}, "bader_charges_e": {"Si74": 3.01, "O77": -1.55, "Cl103": -0.64, "H104": 0.61, "sum over the atoms from the gas": -0.03}, "gap_eV": {"r²SCAN+rVV10": 5.46, "HSE06-D3(BJ)": 6.34}, "dipole_e_Å": -0.45}, {"state": "the path's end", "is": "a minimum", "energy_eV": -0.14, "lengths_Å": {"Si74–Cl103": 2.03, "O77–H104": 0.97, "Cl103–H104": 4.21, "Si74–O77": 3.61}, "stiff_vibrations_per_cm": [3582], "bonded_neighbours_Å": {"Si74": "O78 1.60, Cl100 2.01, Cl103 2.03, Cl101 2.04", "O77": "H104 0.97, Si69 1.61", "Cl103": "Si74 2.03", "H104": "O77 0.97"}, "bader_charges_e": {"Si74": 3.01, "O77": -1.5, "Cl103": -0.74, "H104": 0.69, "sum over the atoms from the gas": -0.05}, "gap_eV": {"r²SCAN+rVV10": 6.4, "HSE06-D3(BJ)": 7.47}, "dipole_e_Å": -0.22}]}, "structures": {"about": "Positions in Å of the reacting groups and the atoms that hold them, with the vacuum along +z. The minima and saddles are r²SCAN+rVV10's. The slab is periodic in its plane, so two bonded atoms may be printed a cell apart.", "the path's start": "Si69 6.32 -1.04 14.38; Si74 8.09 0.42 16.27; O77 6.99 0.25 15.10; O78 9.57 0.40 15.67; Cl100 7.91 -1.02 17.68; Cl101 7.76 2.20 17.21; Cl103 4.24 2.51 14.86; H104 5.26 2.81 14.09", "the saddle": "Si69 6.32 -0.98 14.39; Si74 8.12 0.76 16.23; O77 6.81 0.49 15.08; O78 9.19 -0.09 15.33; Cl100 7.74 -0.36 17.87; Cl101 9.28 2.39 16.66; Cl103 6.09 2.38 16.73; H104 6.12 1.25 15.50", "the path's end": "Si69 6.29 -0.80 14.40; Si74 9.46 0.52 17.26; O77 6.71 0.66 14.94; O78 9.68 0.21 15.70; Cl100 7.93 -0.55 17.98; Cl101 11.15 0.02 18.28; Cl103 9.12 2.50 17.59; H104 6.58 1.46 14.40"}, "run_times": ["search for the lowest product with the learned potential PET-MAD and D3(BJ), 2 runs (102 to 104 atoms): 629 to 858 s each on 16 vCPUs (AMD EPYC).", "relaxations with the learned potential PET-MAD and D3(BJ) (102 atoms): 252 s on 8 vCPUs (AMD EPYC).", "search for the step's paths with the learned potential PET-MAD and D3(BJ) (104 atoms): 4,550 s on 16 vCPUs (AMD EPYC).", "starts for a second search with the learned potential PET-MAD and D3(BJ) (104 atoms): 611 s on 8 vCPUs (AMD EPYC).", "searches for saddles and their ends with a learned potential, and not DFT (104 atoms): 54 s on one shared H100.", "single points on a second search's paths with the learned potential PET-MAD and D3(BJ) (104 atoms): 93 s on 4 vCPUs (AMD EPYC).", "first guesses at the step's saddles with the learned potential PET-MAD and D3(BJ) (104 atoms): 613 s on 16 vCPUs (AMD EPYC).", "relaxations with a learned potential, and not DFT (104 atoms): 41 s on one shared H100.", "checks of the proposed structures with the learned potential PET-MAD and D3(BJ) (104 atoms): 18 s on 8 vCPUs (Intel Xeon).", "single points of a molecule or a capped cluster in HSE06-D3(BJ), ωB97M-V, r²SCAN+rVV10, in a triple-zeta basis, in PySCF, 5 runs (2 to 12 atoms): 6 to 154 s each on 8 vCPUs (AMD EPYC).", "CCSD(T) of a molecule or a capped cluster in a triple-zeta basis, with MP2 in a quadruple-zeta one, in PySCF, 2 runs (2 to 10 atoms): 8 to 157 s each on 8 vCPUs (AMD EPYC).", "CCSD(T) of a molecule or a capped cluster in a triple-zeta basis, with MP2 in a quadruple-zeta one, in PySCF, 3 runs (12 atoms): 187 to 240 s each on 16 vCPUs (AMD EPYC, Intel Xeon)."]}